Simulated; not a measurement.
{"material": "amorphous Ga₀.₆Nb₀.₄O₁.₉ on Si", "family": "amorphous insulators on silicon, germanium and other cubic channels", "design": {"channel": "Si", "host": "Ga", "guest": "Nb", "share": 0.4, "nitrogen": 0}, "what": "one cell of amorphous Ga₀.₆Nb₀.₄O₁.₉", "formula": "Ga23Nb15O72", "method": "Quenched from the melt with the learned potential PET-MAD, which also gave the vibrations, and relaxed with its cell in r²SCAN (our DFT code). The gap with vibrations is from one snapshot, so its difference from the gap at rest is noisy. A gap is at Γ. It passes over one filled level for every 20 anions, and up to as many empty ones that are spread over fewer than ten atoms. The optical permittivity is from r²SCAN in VASP.", "check_against_measurements": {"summary": "This method failed its check, against internal photoemission from one group on 12 channels and photoemission from seven groups on silicon. Between channels, a change in the insulator's conduction edge over the channel's valence edge was 0.68 eV off (root mean square), where 0.5 was allowed and predicting no change gives 0.70. A change of insulator was 0.69 eV off for electrons, against 0.64, and 0.87 for holes, against 0.92. Without silica, both were about twice as far off as predicting no change. Against internal photoemission, the conduction edges of insulators other than silica lay 0.5 eV too low on silicon, on average, and 0.5 eV too high on germanium. Barriers for holes were 0.7 eV too high on average, and Al₂O₃'s and HfO₂'s on silicon 0.9 to 2.3 eV too high. Nine of the alloy channels weren't compared, SiGe among them. The channel's gap, which the barrier for electrons subtracts, is unchecked, as are the density, the permittivity and the bonds.", "properties": {}}, "caveats": ["By our own rule, a cell is partly crystallised if its cations' strongest Bragg peak is over half a perfect crystal's. Glassy ones have 0.15 to 0.4 of it, and some lie between.", "The hybrid's gaps of these glasses can miss those of real films by about 2 eV either way. Silica's is 9.9 eV against a measured 8.9 (Afanas'ev and Stesmans, 2000)."], "quench_ps": 15.0, "partly_crystallised": false, "density_g_cm3": 4.304, "optical_permittivity_zz": 3.555, "gap_ev": {"r2scan": 3.609, "hse06": 4.719, "dielectric_dependent_pbe0": 5.788, "dielectric_dependent_pbe0_with_vibrations": 5.568}, "cations": {"Ga": {"anions_around": 4.435, "median_bond_angstrom": 1.868}, "Nb": {"anions_around": 5.533, "median_bond_angstrom": 1.957}}, "largest_force_left_ev_angstrom": 0.013, "structure_from_learned_potential": {"lattice_angstrom": [[11.742, 0.0, 0.0], [0.0, 11.742, 0.0], [0.0, 0.0, 11.742]], "sites_fractional": [["Ga", 0.9084, 0.7447, 0.384], ["O", 0.7029, 0.8035, 0.5752], ["O", 0.4133, 0.5042, 0.0514], ["Ga", 0.3476, 0.5148, 0.9045], ["O", 0.6103, 0.0006, 0.713], ["O", 0.0916, 0.5199, 0.51], ["O", 0.997, 0.5874, 0.7432], ["Nb", 0.9308, 0.1541, 0.9831], ["O", 0.2155, 0.0865, 0.2726], ["O", 0.1629, 0.9863, 0.4778], ["O", 0.6241, 0.5604, 0.204], ["O", 0.5269, 0.1825, 0.4057], ["O", 0.8987, 0.3886, 0.3938], ["O", 0.4187, 0.0126, 0.567], ["Nb", 0.1491, 0.1447, 0.4119], ["Ga", 0.0946, 0.3117, 0.131], ["O", 0.912, 0.088, 0.1532], ["O", 0.0761, 0.2045, 0.0195], ["Ga", 0.5621, 0.5279, 0.345], ["Ga", 0.9219, 0.9416, 0.2101], ["O", 0.8854, 0.2418, 0.8562], ["Ga", 0.7402, 0.9164, 0.683], ["Ga", 0.0681, 0.9509, 0.8169], ["O", 0.686, 0.6042, 0.7164], ["Nb", 0.6135, 0.6801, 0.6041], ["O", 0.7918, 0.4509, 0.8818], ["O", 0.7856, 0.372, 0.6272], ["O", 0.051, 0.4409, 0.2237], ["O", 0.1929, 0.0298, 0.8456], ["Nb", 0.9723, 0.9626, 0.5252], ["Nb", 0.3182, 0.4767, 0.2027], ["O", 0.0378, 0.8088, 0.8871], ["O", 0.3097, 0.87, 0.6935], ["O", 0.0134, 0.6529, 0.3223], ["Ga", 0.0725, 0.8198, 0.0482], ["Ga", 0.7864, 0.334, 0.7788], ["O", 0.1044, 0.2909, 0.4877], ["Nb", 0.7874, 0.4566, 0.4944], ["O", 0.9755, 0.7748, 0.5322], ["O", 0.228, 0.5938, 0.1899], ["O", 0.0619, 0.6631, 0.0569], ["Nb", 0.0415, 0.5857, 0.9072], ["Ga", 0.7336, 0.5989, 0.8667], ["O", 0.6409, 0.2798, 0.82], ["O", 0.9115, 0.8457, 0.0791], ["Ga", 0.8999, 0.2808, 0.2719], ["Ga", 0.2937, 0.9696, 0.9373], ["Nb", 0.462, 0.9584, 0.7339], ["Nb", 0.355, 0.7056, 0.6662], ["O", 0.8616, 0.5489, 0.1384], ["Ga", 0.0175, 0.5878, 0.186], ["O", 0.4179, 0.5886, 0.3241], ["O", 0.5362, 0.9477, 0.132], ["Nb", 0.2409, 0.9534, 0.1877], ["Ga", 0.3964, 0.7413, 0.3569], ["Ga", 0.8401, 0.4285, 0.0344], ["O", 0.7522, 0.1425, 0.0157], ["Ga", 0.4305, 0.1638, 0.528], ["O", 0.6042, 0.5977, 0.9455], ["O", 0.4374, 0.9328, 0.889], ["O", 0.04, 0.9474, 0.667], ["O", 0.6812, 0.7625, 0.103], ["O", 0.0587, 0.2463, 0.2841], ["O", 0.5078, 0.7932, 0.686], ["O", 0.3724, 0.6318, 0.802], ["O", 0.7568, 0.2183, 0.2859], ["O", 0.9018, 0.306, 0.1135], ["O", 0.7483, 0.9677, 0.2392], ["O", 0.9545, 0.0171, 0.9108], ["O", 0.4799, 0.3819, 0.2573], ["O", 0.4861, 0.2691, 0.6291], ["O", 0.2878, 0.1818, 0.4736], ["Nb", 0.6307, 0.8566, 0.2172], ["O", 0.8745, 0.5788, 0.5271], ["O", 0.0854, 0.9082, 0.1891], ["Nb", 0.5878, 0.2724, 0.2985], ["O", 0.9958, 0.4562, 0.9732], ["O", 0.4552, 0.6168, 0.5793], ["O", 0.6622, 0.3963, 0.3843], ["O", 0.3306, 0.0494, 0.0766], ["O", 0.2437, 0.3598, 0.1249], ["O", 0.3196, 0.8496, 0.2683], ["O", 0.6719, 0.3791, 0.0658], ["O", 0.1922, 0.5445, 0.8982], ["O", 0.5424, 0.7951, 0.3342], ["O", 0.6512, 0.5789, 0.4732], ["O", 0.5053, 0.1848, 0.9584], ["O", 0.1867, 0.6815, 0.6429], ["Ga", 0.8731, 0.8198, 0.9251], ["Ga", 0.7484, 0.1091, 0.1702], ["O", 0.3331, 0.7815, 0.4923], ["O", 0.8321, 0.9936, 0.5841], ["O", 0.7728, 0.7357, 0.3089], ["O", 0.3925, 0.3785, 0.8362], ["Ga", 0.7539, 0.6476, 0.1829], ["O", 0.7756, 0.8572, 0.8175], ["Ga", 0.6456, 0.2504, 0.9806], ["Ga", 0.4827, 0.0821, 0.0733], ["Nb", 0.0411, 0.6394, 0.6008], ["Ga", 0.2886, 0.9238, 0.5408], ["O", 0.4016, 0.1163, 0.7686], ["O", 0.2454, 0.4171, 0.3483], ["O", 0.225, 0.866, 0.0359], ["O", 0.9359, 0.9012, 0.3633], ["Ga", 0.5722, 0.5075, 0.0624], ["O", 0.8665, 0.661, 0.9202], ["O", 0.9922, 0.1056, 0.4565], ["Nb", 0.4751, 0.2544, 0.7866], ["Nb", 0.0957, 0.4117, 0.3901], ["O", 0.5821, 0.1661, 0.1698]]}, "structure_after_r2scan": {"lattice_angstrom": [[11.908, 0.247, -0.284], [0.247, 11.951, 0.299], [-0.284, 0.299, 11.267]], "sites_fractional": [["Ga", 0.8943, 0.7354, 0.3956], ["O", 0.712, 0.8051, 0.5667], ["O", 0.4209, 0.4926, 0.0443], ["Ga", 0.3401, 0.4966, 0.8974], ["O", 0.606, 0.0001, 0.6942], ["O", 0.0887, 0.5192, 0.5023], ["O", 0.0003, 0.5708, 0.7377], ["Nb", 0.9352, 0.1569, 0.9935], ["O", 0.1979, 0.069, 0.256], ["O", 0.1526, 0.0018, 0.4853], ["O", 0.6194, 0.5591, 0.2101], ["O", 0.5525, 0.1702, 0.4169], ["O", 0.911, 0.3739, 0.4075], ["O", 0.4059, 0.009, 0.5595], ["Nb", 0.1601, 0.1465, 0.3979], ["Ga", 0.0827, 0.3398, 0.12], ["O", 0.9219, 0.0748, 0.1628], ["O", 0.0722, 0.2158, 0.027], ["Ga", 0.559, 0.517, 0.3506], ["Ga", 0.9311, 0.9204, 0.1995], ["O", 0.8785, 0.2438, 0.8593], ["Ga", 0.7394, 0.9262, 0.6603], ["Ga", 0.0653, 0.9659, 0.8112], ["O", 0.6731, 0.618, 0.7175], ["Nb", 0.6126, 0.692, 0.5812], ["O", 0.7901, 0.4531, 0.8933], ["O", 0.7902, 0.3894, 0.6371], ["O", 0.051, 0.4588, 0.2328], ["O", 0.1968, 0.0291, 0.8232], ["Nb", 0.9563, 0.9847, 0.5029], ["Nb", 0.3209, 0.4799, 0.2041], ["O", 0.0402, 0.8196, 0.8747], ["O", 0.3111, 0.8643, 0.6992], ["O", 0.0068, 0.6863, 0.3076], ["Ga", 0.0822, 0.8069, 0.04], ["Ga", 0.7715, 0.3395, 0.7903], ["O", 0.1283, 0.2758, 0.4963], ["Nb", 0.7987, 0.4569, 0.4889], ["O", 0.9756, 0.7711, 0.5464], ["O", 0.2479, 0.6052, 0.1726], ["O", 0.06, 0.6539, 0.0523], ["Nb", 0.0394, 0.5685, 0.91], ["Ga", 0.7433, 0.6023, 0.8646], ["O", 0.6281, 0.29, 0.8267], ["O", 0.9102, 0.8304, 0.071], ["Ga", 0.9142, 0.2517, 0.3038], ["Ga", 0.3009, 0.9625, 0.9218], ["Nb", 0.4668, 0.9524, 0.7286], ["Nb", 0.3603, 0.7058, 0.6659], ["O", 0.8446, 0.5591, 0.1377], ["Ga", 0.9904, 0.5984, 0.1887], ["O", 0.4187, 0.5883, 0.327], ["O", 0.5238, 0.9748, 0.2058], ["Nb", 0.243, 0.9433, 0.1767], ["Ga", 0.3986, 0.7325, 0.3723], ["Ga", 0.8235, 0.4251, 0.059], ["O", 0.7564, 0.1496, 0.0264], ["Ga", 0.4351, 0.1565, 0.5163], ["O", 0.6549, 0.6173, 0.9911], ["O", 0.4451, 0.9178, 0.8889], ["O", 0.0111, 0.9756, 0.6586], ["O", 0.6154, 0.7838, 0.1284], ["O", 0.0778, 0.2606, 0.282], ["O", 0.509, 0.795, 0.6743], ["O", 0.3843, 0.6153, 0.8025], ["O", 0.7641, 0.2057, 0.2971], ["O", 0.9023, 0.3055, 0.1363], ["O", 0.7507, 0.9561, 0.2351], ["O", 0.9717, 0.0276, 0.9214], ["O", 0.4875, 0.3845, 0.2777], ["O", 0.4734, 0.2629, 0.62], ["O", 0.3079, 0.1778, 0.4213], ["Nb", 0.6252, 0.8591, 0.2617], ["O", 0.8728, 0.59, 0.4962], ["O", 0.0915, 0.8898, 0.1783], ["Nb", 0.6023, 0.2685, 0.3075], ["O", 0.0012, 0.4437, 0.9921], ["O", 0.4553, 0.6284, 0.5666], ["O", 0.6811, 0.3885, 0.3882], ["O", 0.333, 0.0386, 0.0661], ["O", 0.2344, 0.3775, 0.1235], ["O", 0.3331, 0.8452, 0.2659], ["O", 0.6658, 0.3785, 0.0731], ["O", 0.1893, 0.5335, 0.8957], ["O", 0.5463, 0.7824, 0.3926], ["O", 0.6518, 0.5691, 0.4752], ["O", 0.5078, 0.1684, 0.9571], ["O", 0.1953, 0.6707, 0.6498], ["Ga", 0.8838, 0.8191, 0.9075], ["Ga", 0.7643, 0.0995, 0.1831], ["O", 0.3115, 0.7829, 0.4914], ["O", 0.8106, 0.0049, 0.5428], ["O", 0.7633, 0.7374, 0.2975], ["O", 0.3781, 0.3621, 0.8309], ["Ga", 0.7219, 0.6605, 0.1559], ["O", 0.7838, 0.8891, 0.8094], ["Ga", 0.6349, 0.2465, 0.998], ["Ga", 0.4776, 0.0836, 0.0925], ["Nb", 0.0522, 0.6367, 0.6001], ["Ga", 0.2786, 0.9231, 0.5421], ["O", 0.4044, 0.1069, 0.7649], ["O", 0.2534, 0.425, 0.3574], ["O", 0.2291, 0.861, 0.023], ["O", 0.9344, 0.8941, 0.3636], ["Ga", 0.5716, 0.5094, 0.0649], ["O", 0.8783, 0.664, 0.8969], ["O", 0.9764, 0.1235, 0.4162], ["Nb", 0.4684, 0.2449, 0.7849], ["Nb", 0.1085, 0.4054, 0.3952], ["O", 0.5769, 0.1867, 0.1663]]}, "run_times": ["r²SCAN and HSE06 on the channel's crystal in our DFT code (8 atoms): 26 s on 16 vCPUs (Intel Xeon).", "melt, quench and vibrations of the glass with PET-MAD, 6 runs (110 atoms): 2,118 to 2,703 s each on 4 vCPUs (AMD EPYC).", "r²SCAN relaxation of the glass in our DFT code, 6 runs (110 atoms): 186 to 774 s each on 16 vCPUs (AMD EPYC, Intel Xeon).", "levels of the glass in our DFT code, once with HSE06 and twice with dielectric-dependent PBE0, 6 runs (110 atoms): 382 to 676 s each on 16 vCPUs (AMD EPYC, Intel Xeon).", "melt and quench of the insulator on the channel with PET-MAD, 10 runs (226 atoms): 1,170 to 1,591 s each on 16 vCPUs (AMD EPYC).", "r²SCAN relaxation of the stack in our DFT code, 10 runs (226 atoms): 183 to 488 s each on 16 vCPUs (AMD EPYC, Intel Xeon)."]}